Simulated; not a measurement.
{"formula": "Tl3SbS3", "space_group": "R3m", "property": "point defect", "of": {"defect": "interstitial H"}, "method": {"name": "HSE06 supercell at one k-point, with the atoms held where r²SCAN+rVV10 left them after a search in PBEsol, and corrected for its size", "program": "VASP 6.6.1, with our DFT code for the band gap and the permittivities, and pydefect 0.10.1 for the correction", "known_error": "Hydrogen's levels were 0.09 eV from measured ones on average in eight semiconductors."}, "notes": ["Charges from +3 to −1 were calculated, in a supercell of 56 atoms whose images lie 12.1 Å apart. There, at one mean-value k-point, away from Γ, VASP relaxed 16 defect structures with PBEsol, and then, with r²SCAN+rVV10, the best at each charge that the defect held. A relaxation stops, often at its first step in the second functional, once it is predicted to gain under 4 meV more in the first or 8 meV in the second, and that gain is counted. One that runs out of steps may have up to 50 meV left. The size correction (after Kumagai and Oba) uses a static permittivity of 18 to 24 by axis.", "Only its likeliest places were calculated, so a lower one may have been missed. Only the nearest neighbours are listed, so longer bonds may be left out.", "The remaining notes are on the crystal's structure and ground state.", "The gap in r²SCAN+rVV10 is typically 20 to 30% too narrow, by our tests.", "With spin–orbit coupling a gap in r²SCAN+rVV10 is usually too narrow, so it needn't be nearer the real one than the gap without."], "values": {"host_band_gap_eV": 1.93, "stable_charges": [1, -1], "transition_levels": [{"charges": "+1/-1", "above_valence_band_eV": 1.47, "below_conduction_band_eV": 0.46}]}, "structure": {"cell": {"a": 9.525, "c": 7.39}, "sites": [["Tl", "9b", 0.128, 0.872, 0], ["Sb", "3a", 0, 0, 0.5694], ["S", "9b", 0.13, 0.87, 0.411]], "relaxed_in": "r²SCAN+rVV10", "starting_structure": "a calculated one from the Materials Project"}, "ground_state": {"method": "r²SCAN+rVV10", "program": "our DFT code", "energy_above_hull_meV_per_atom": 0, "magnetic_order": "none"}, "notes_on_the_results": {"notes": ["VASP then ran HSE06 on three of the defect's structures and on the perfect cell, with the atoms held. Those are the states that were stable in r²SCAN or might become so, and the hybrid hasn't tested any other charge. The valence-band top is the perfect cell's highest level, moved by r²SCAN's step from its k-point to the true top, and the gap of 1.9 eV is HSE06's by our DFT code. These values leave out spin–orbit coupling, which narrows the ground state's gap by 0.32 eV.", "As the Fermi level rises through the gap, the defect's charge goes from +1 to −1. (+1/−1) lies 1.47 eV above the valence-band top and 0.46 eV below the conduction-band bottom. It takes more than one electron at once (negative U), and there the charge 0 lies 0.45 eV higher by a hydrogen-like estimate.", "Counting from the valence-band top, the study from r²SCAN+rVV10's energies, in the same gap, has (+1/−1) at 1.36 eV.", "At a charge of +1, it has 1 S at 1.36 Å. At a charge of −1, it has 3 Tl at 2.03 to 2.22 Å."]}, "run_times": {"this_property": ["Our DFT code, r²SCAN single point, 2 runs (7 atoms): 7 s (54 k-points) and 9 s (6×6×6 k-mesh) on 4 vCPUs (AMD EPYC).", "Our DFT code, r²SCAN single point with band energies, 3 runs (7 atoms, 54 k-points): from 7 s (bands at 12 k-points) to 13 s (bands at 62 k-points) on 4 vCPUs (AMD EPYC), summing to 32 s.", "Our DFT code, HSE06 single point with band energies (7 atoms, 54 k-points, bands at 2 k-points): 30 s on 16 vCPUs (AMD EPYC).", "Our DFT code, r²SCAN single point with band energies (7 atoms, 100 k-points, bands at 4 k-points): 7 s on 4 vCPUs (AMD EPYC).", "Our DFT code, r²SCAN DFPT Γ-point phonons, permittivity and Born charges with their ground state (7 atoms, 100 k-points, further k-points of its own for the field's response): 26 s on 16 vCPUs (AMD EPYC).", "pydefect, finite-size charge corrections, 18 runs: 2 to 3 s each on 4 vCPUs (AMD EPYC), summing to 38 s.", "Its runs, timed or not, include those on the perfect crystal, and the semilocal search for the defect's structures."]}}